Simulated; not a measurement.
{"formula": "CaZn7O8", "space_group": "P3m1", "property": "phonon spectrum", "method": {"name": "harmonic phonons by finite displacements in r²SCAN", "program": "The DFT code for the forces and phonopy 4.13 for the interpolation, with our own scripts for the force constants and sums", "known_error": "In our tests of r²SCAN on insulators without moments, the highest optical frequency at Γ, without any longitudinal shift, was typically 1.3% from the measured one (91 crystals) and the entropy at 298 K 1.2% (62), with nine in ten within about 6 and 4%, but one soft polar mode was 30% too low."}, "notes": ["The force constants are from frozen waves at 4 distinct wavevectors, on a superlattice that is at least 10 Å across.", "The LO–TO splitting is from Born charges and ε∞ found by perturbation theory with r²SCAN.", "The optical frequencies at Γ are without the shift of the longitudinal modes.", "The sums over the modes are given whether or not the crystal survives to each temperature, and leave out anharmonicity and thermal expansion.", "An instability between the calculated wavevectors could be missed, as could a weak one to a uniform strain.", "The Debye temperature is that of a Debye spectrum with the same mean frequency, and can lie far from the usual one, which rests on the sound waves.", "The dispersion's lines are in the reciprocal axes of the conventional cell, and run from Γ up to the wave that doubles the primitive cell. A point with * is interpolated, which is least sure for the lowest branches, and can make a real mode imaginary. At ζ = 0 the longitudinal modes have their shift for that direction.", "The remaining notes are on the crystal's structure and ground state.", "The gap of an oxide of Zn, Cd, In or tetravalent Sn in r²SCAN is often half the real one."], "values": {"has_imaginary_modes": false, "highest_frequency_cm-1": 591, "optical_frequencies_at_gamma_cm-1": [84, 84, 90, 96, 96, 124, 124, 132, 136, 139, 139, 171, 171, 184, 225, 231, 231, 244, 270, 276, 276, 362, 374, 374, 381, 402, 406, 406, 425, 425, 440, 440, 454, 479, 479, 485, 490, 490, 513, 520, 520, 532, 553, 558, 558], "highest_longitudinal_frequency_at_gamma_cm-1": 586, "frequencies_at_zone_boundary_cm-1": {"L": [44, 83, 98, 101, 102, 105, 109, 111, 114, 116, 120, 123, 146, 148, 154, 169, 205, 208, 216, 232, 241, 242, 262, 279, 398, 403, 405, 409, 410, 416, 426, 430, 436, 447, 451, 455, 456, 475, 484, 493, 515, 519, 534, 542, 547, 557, 565, 578], "M": [56, 71, 76, 78, 116, 118, 122, 124, 127, 128, 154, 161, 162, 162, 166, 171, 183, 202, 209, 217, 227, 254, 255, 261, 367, 382, 390, 394, 408, 424, 435, 438, 439, 458, 466, 472, 475, 480, 489, 497, 500, 508, 520, 533, 541, 555, 560, 591], "A": [63, 63, 71, 76, 76, 108, 108, 112, 112, 112, 115, 116, 116, 123, 124, 124, 178, 187, 255, 255, 258, 267, 292, 292, 379, 379, 408, 408, 410, 411, 425, 426, 426, 444, 444, 451, 451, 479, 479, 480, 522, 526, 534, 534, 547, 562, 562, 572]}, "dispersion_cm-1": {"(ζ, 0, 0)": {"ζ = 0": [0, 0, 0, 84, 84, 90, 96, 96, 124, 124, 132, 136, 139, 139, 171, 171, 184, 225, 231, 231, 244, 270, 276, 276, 362, 374, 381, 402, 404, 406, 424, 425, 431, 440, 454, 467, 479, 485, 487, 490, 513, 520, 520, 532, 547, 553, 558, 586], "ζ = 1/4*": [34, 39, 81, 86, 102, 106, 106, 110, 123, 126, 128, 135, 149, 156, 172, 173, 192, 212, 219, 224, 236, 263, 266, 269, 364, 380, 381, 401, 414, 416, 422, 428, 440, 441, 459, 469, 477, 483, 489, 494, 509, 514, 519, 531, 545, 557, 558, 588], "ζ = 1/2": [56, 71, 76, 78, 116, 118, 122, 124, 127, 128, 154, 161, 162, 162, 166, 171, 183, 202, 209, 217, 227, 254, 255, 261, 367, 382, 390, 394, 408, 424, 435, 438, 439, 458, 466, 472, 475, 480, 489, 497, 500, 508, 520, 533, 541, 555, 560, 591]}, "(ζ, ζ, 0)": {"ζ = 0": [0, 0, 0, 84, 84, 90, 96, 96, 124, 124, 132, 136, 139, 139, 171, 171, 184, 225, 231, 231, 244, 270, 276, 276, 362, 374, 381, 402, 404, 406, 424, 425, 431, 440, 454, 467, 479, 485, 487, 490, 513, 520, 520, 532, 547, 553, 558, 586], "ζ = 1/3*": [83, 84, 86, 89, 91, 95, 133, 136, 137, 145, 148, 148, 166, 167, 168, 178, 180, 183, 207, 221, 223, 251, 253, 259, 368, 383, 399, 407, 408, 410, 435, 442, 443, 456, 463, 470, 476, 484, 488, 498, 499, 508, 519, 536, 536, 549, 571, 585], "ζ = 1/2": [56, 71, 76, 78, 116, 118, 122, 124, 127, 128, 154, 161, 162, 162, 166, 171, 183, 202, 209, 217, 227, 254, 255, 261, 367, 382, 390, 394, 408, 424, 435, 438, 439, 458, 466, 472, 475, 480, 489, 497, 500, 508, 520, 533, 541, 555, 560, 591]}, "(0, 0, ζ)": {"ζ = 0": [0, 0, 0, 84, 84, 90, 96, 96, 124, 124, 132, 136, 139, 139, 171, 171, 185, 225, 231, 231, 245, 270, 276, 276, 374, 374, 379, 402, 406, 406, 425, 425, 440, 440, 445, 479, 479, 485, 490, 490, 513, 520, 520, 525, 548, 558, 558, 570], "ζ = 1/4*": [39, 39, 88, 88, 93, 97, 97, 100, 108, 111, 111, 132, 133, 133, 145, 148, 148, 234, 244, 244, 250, 263, 285, 285, 376, 376, 396, 406, 407, 407, 426, 426, 435, 439, 439, 471, 471, 480, 480, 483, 518, 526, 528, 528, 547, 560, 560, 571], "ζ = 1/2": [63, 63, 71, 76, 76, 108, 108, 112, 112, 112, 115, 116, 116, 123, 124, 124, 178, 187, 255, 255, 258, 267, 292, 292, 379, 379, 408, 408, 410, 411, 425, 426, 426, 444, 444, 451, 451, 479, 479, 480, 522, 526, 534, 534, 547, 562, 562, 572]}}, "density_of_states": {"bin_width_cm-1": 40, "percent_of_modes": [0, 4, 14, 13, 5, 7, 7, 1, 0, 5, 13, 11, 8, 9, 4]}, "mean_frequency_cm-1": 313, "mean_frequency_by_element_cm-1": {"Ca": 248, "Zn": 182, "O": 436}, "debye_temperature_of_the_mean_frequency_K": 601, "widest_gap_cm-1": 70, "branch_groups": [{"branches": 24, "range_cm-1": [0, 292], "kinetic_energy_percent": {"Zn": 80, "O": 11}}, {"branches": 24, "range_cm-1": [362, 591], "kinetic_energy_percent": {"O": 89}}], "zero_point_energy_meV_per_atom": 58.3, "vibrational_free_energy_meV_per_atom": {"50 K": 58, "100 K": 56, "200 K": 45, "298 K": 26, "600 K": -70, "1000 K": -254}, "vibrational_entropy_J_per_K_mol_atoms": {"50 K": 1.8, "100 K": 6.3, "200 K": 15.0, "298 K": 22.3, "600 K": 37.7, "1000 K": 50.0}, "isochoric_heat_capacity_J_per_K_mol_atoms": {"50 K": 4.0, "100 K": 9.1, "200 K": 16.3, "298 K": 20.1, "600 K": 23.5, "1000 K": 24.4}, "isochoric_specific_heat_at_298_K_J_per_g_K": 0.513, "mean_on_site_force_constant_N_per_m": {"Ca": 197, "Zn": 170, "O": 193}, "rms_displacement_along_one_axis_at_298_K_Å": {"Ca": 0.111, "Zn": 0.091, "O": 0.092}, "rms_displacement_along_one_axis_at_0_K_Å": {"Ca": 0.052, "Zn": 0.043, "O": 0.056}, "rms_displacement_by_axis_at_298_K_Å": {"Ca": {"c": 0.142, "perpendicular to c": 0.093}, "Zn": {"c": 0.094, "perpendicular to c": 0.089}, "O": {"c": 0.099, "perpendicular to c": 0.089}}}, "structure": {"cell": {"a": 6.603, "c": 5.249}, "sites": [["Ca", "1a", 0, 0, 0], ["Zn", "1b", "1/3", "2/3", 0.4979], ["Zn", "3d", 0.5001, 0.4999, 0.9969], ["Zn", "3d", 0.8285, 0.1715, 0.5015], ["O", "1a", 0, 0, 0.4311], ["O", "1b", "1/3", "2/3", 0.88], ["O", "3d", 0.4987, 0.5013, 0.3769], ["O", "3d", 0.8196, 0.1804, 0.8735]], "relaxed_in": "r²SCAN", "starting_structure": "a calculated one, made by putting other elements into a structure from the Materials Project or the Crystallography Open Database and relaxing it with the learned potential PET-OMat"}, "ground_state": {"method": "r²SCAN", "program": "dft", "energy_above_hull_meV_per_atom": 39, "magnetic_order": "none"}, "notes_on_the_results": {"notes": ["The zone's boundary is listed only where a wave doubles the cell. The softest mode there has 41% of its kinetic energy on Ca, 35% on Zn and 23% on O."]}, "run_times": {"this_property": ["r²SCAN single point (16 atoms, 144 k-points): 23 s on 4 vCPUs (AMD EPYC).", "r²SCAN single point, 92 runs: from 12 s (16 atoms, 144 k-points) to 64 s (32 atoms, 72 k-points) on 16 vCPUs, summing to 43 min.", "r²SCAN DFPT permittivity and Born charges with their ground state (16 atoms, 80 k-points, further k-points of its own for the field's response): 54 s on 16 vCPUs (AMD EPYC).", "phonopy, phonon spectrum and thermal properties from given force constants (16 atoms): 9 s on 4 vCPUs (Intel Xeon).", "phonopy, phonon density of states from given force constants (16 atoms): 4 s on 4 vCPUs (Intel Xeon).", "phonopy, phonon dispersion from given force constants (16 atoms): 1 s on 4 vCPUs (Intel Xeon).", "Together these used 12 vCPU-hours."]}}